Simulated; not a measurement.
{"formula": "BaZn2Ga2", "space_group": "I4/mmm", "property": "electric field gradients and quadrupole couplings", "method": {"name": "r²SCAN", "program": "dft", "known_error": "In our tests on 74 crystals, 83 quadrupole couplings of various elements lay typically 10% from the measured ones, and within 25% four times in five, though small ones can be far off."}, "notes": ["The gradients are for atoms at rest. Vzz is the tensor's principal value of largest size. A coupling is the size of eQVzz/h, for the isotope's tabulated quadrupole moment Q (Stone, IAEA, INDC(NDS)-0833, 2021).", "The remaining notes are on the crystal's structure and ground state.", "Another structure of this formula, one from OQMD in space group I4/mmm too but with its atoms arranged differently, lies 33 meV per atom below the crystal."], "caution": "Some of these results are doubtful; see the notes after them.", "structure": {"cell": {"a": 4.455, "c": 11.089}, "sites": [["Ba", "2a", 0, 0, 0], ["Zn", "4e", 0, 0, 0.3785], ["Ga", "4d", 0, 0.5, 0.25]], "relaxed_in": "r²SCAN", "starting_structure": "a calculated one from the Open Quantum Materials Database"}, "values": {"sites": {"Ba": {"Vzz_1e21_V_per_m2": 3.27, "asymmetry": 0.0, "isotope": "137Ba", "quadrupole_coupling_size_MHz": 18.6, "highest_NQR_line_MHz": 9.32}, "Zn": {"Vzz_1e21_V_per_m2": null}, "Ga": {"Vzz_1e21_V_per_m2": -5.66, "asymmetry": 0.0, "Vzz_axis": "along c", "isotope": "69Ga", "quadrupole_coupling_size_MHz": 23.4, "highest_NQR_line_MHz": 11.7}}}, "ground_state": {"method": "r²SCAN", "program": "dft", "energy_above_hull_meV_per_atom": 54, "magnetic_order": "none"}, "notes_on_the_results": {"notes": ["In 10²¹ V/m², Vzz comes out as −0.18 (asymmetry 0.00) at Zn. That isn't given as a value, since it changes much with the k-points.", "By Löwdin's projections, Ga's p orbital along the axis of Vzz holds 0.97 electrons, and the two across it 0.76 each on average. These counts move charge from anions to cations, so they compare only between sites with like neighbours, and to about 0.03 electron. In our tests such counts followed large changes of a gradient, but not always those of about 10%.", "At Ba, a coarser mesh of k-points may change the gradient by up to a quarter, or by 0.04 × 10²¹ V/m² where it is small."]}, "run_times": {"this_property": ["r²SCAN single point with electric field gradients, 2 runs (5 atoms): 17 s (1,600 k-points) and 28 s (3,888 k-points) on 4 vCPUs (AMD EPYC).", "r²SCAN single point (5 atoms, 864 k-points): 17 s on 4 vCPUs (AMD EPYC).", "Together these used 4.1 vCPU-minutes."]}}